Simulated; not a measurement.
{"formula": "NaScSn2Cl8", "space_group": "P2/m", "property": "spin–orbit splittings at the band edges", "method": {"name": "r²SCAN with spin–orbit coupling", "program": "dft", "known_error": "In our tests on 11 semiconductors with no atom heavier than tellurium, r²SCAN's split-off energies were typically 5% under the measured ones (in Carrier and Wei, arXiv:cond-mat/0403409), while its gaps are usually too narrow, and its spin splittings have had only one test against measurement (Sakano et al., arXiv:1205.3005)."}, "notes": ["The bands, and so the gap, were made self-consistent with spin–orbit coupling, with no atom moved.", "The crystal has an inversion, which with time reversal keeps every level twofold, so no band's spins are split.", "Coordinates of k are in the reciprocal axes of the conventional cell.", "The remaining notes are on the crystal's structure and ground state.", "The gap of a halide in r²SCAN+rVV10 is typically 25 to 35% too narrow, by our tests."], "values": {"r²SCAN_gap_without_the_coupling_eV": 2.72, "r²SCAN_gap_with_the_coupling_eV": 2.7, "valence_top_at": "zone-boundary point k = (0.5, 0, 0)", "conduction_bottom_at": "zone-boundary point k = (0.5, 0.5, −0.5)", "valence_spin_splitting_meV": 0, "valence_spin_splitting_coefficient_α_eV_Å": 0, "conduction_spin_splitting_meV": 0, "conduction_spin_splitting_coefficient_α_eV_Å": 0}, "structure": {"cell": {"a": 6.247, "b": 7.88, "c": 6.639, "beta": 92.18}, "sites": [["Na", "1a", 0, 0, 0], ["Sc", "1b", 0, 0.5, 0], ["Sn", "2l", 0.5, 0.2561, 0.5], ["Cl", "2m", 0.2687, 0, 0.648], ["Cl", "2n", 0.2008, 0.5, 0.6884], ["Cl", "4o", 0.2391, 0.2687, 0.1402]], "relaxed_in": "r²SCAN+rVV10", "starting_structure": "a calculated one from the Alexandria database"}, "ground_state": {"method": "r²SCAN+rVV10", "program": "dft", "energy_above_hull_meV_per_atom": 47, "magnetic_order": "none"}, "notes_on_the_results": {"notes": ["Without the coupling, neither edge is a threefold level that lies clear of the other bands, so no split-off energy is given."]}, "run_times": {"this_property": ["r²SCAN single point, 2 runs (12 atoms): 11 s (36 k-points) and 21 s (120 k-points) on 4 vCPUs (Intel Xeon).", "r²SCAN single point with band energies (12 atoms, 36 k-points, bands at 75 k-points): 8 s on 16 vCPUs (Intel Xeon).", "r²SCAN single point with band energies, 2 runs (12 atoms, 36 k-points): 14 s (bands at 25 k-points) and 15 s (bands at 10 k-points) on 4 vCPUs (Intel Xeon).", "r²SCAN+SOC single point with band energies (12 atoms, 36 k-points, with a search for the band edges over many further k-points): 23 s on 16 vCPUs (Intel Xeon).", "Together these used 12 vCPU-minutes."]}}